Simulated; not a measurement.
{"formula": "C2H2O4", "space_group": "Pbca", "property": "Bader charges", "method": {"name": "r²SCAN+rVV10, with Bader's analysis of the density", "program": "our DFT code", "known_error": "In our tests on over 100 crystals, our DFT code's and VASP's mean charges of an element differed by 0.01 e in the median, and by about 0.3 e at most, in perchlorates, where our DFT code's match a calculation with all the electrons."}, "notes": ["A Bader charge is not an oxidation state: in a salt it's usually smaller, and in an alloy it also counts how the atoms share the space.", "Our own script averages the atoms' charges, and gives any maximum of the density on a bond between two like atoms of a non-metal or metalloid to those atoms.", "The remaining notes are on the crystal's structure and ground state.", "In a crystal of molecules, the gap in r²SCAN+rVV10 was typically 35 to 45% narrower than by G₀W₀ in our tests."], "structure": {"cell": {"a": 6.01, "b": 7.546, "c": 6.353}, "sites": [["C", "8c", 0.0826, 0.0585, 0.0606], ["H", "8c", 0.152, 0.1943, 0.5995], ["O", "8c", 0.0422, 0.2254, 0.0293], ["O", "8c", 0.2302, 0.504, 0.6691]], "relaxed_in": "r²SCAN+rVV10", "starting_structure": "a measured one from the Crystallography Open Database"}, "values": {"mean_charges_e": {"C": 1.78, "H": 0.67, "O": -1.22}, "mean_basin_volumes_Å3": {"C": 4.2, "H": 1.4, "O": 15.2}}, "ground_state": {"method": "r²SCAN+rVV10", "program": "our DFT code", "energy_above_hull_meV_per_atom": 95, "magnetic_order": "none"}, "notes_on_the_results": {"notes": ["The remaining notes are on the crystal's structure and ground state.", "Its volume ends 8% smaller than in the measured structure from which it began. The calculation leaves out thermal and zero-point expansion."]}, "run_times": {"this_property": ["Our DFT code, r²SCAN+rVV10 single point with Bader charges (32 atoms, 150 k-points): 18 s on 16 vCPUs (AMD EPYC)."]}}